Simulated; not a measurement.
{"formula": "KCaScCl6", "space_group": "P-31c", "property": "relaxed structure and formation energy", "method": {"name": "r²SCAN+rVV10", "program": "dft"}, "notes": ["A learned potential took the relaxation's first steps, and DFT finished it. No distortion of lower symmetry was looked for, except any that an order of spins or orbitals brings, so the crystal may be unstable against one.", "The hull is built from a list of measured and predicted phases of these elements, in the same method. Most of those were relaxed by a learned potential and then loosely by DFT, which in a few left the potential's cell as it was.", "In our tests the cohesive energies of 22 transition metals missed by 0.4 eV per atom on average, and a compound carries its elements' errors in proportion.", "The formation energy is relative to bcc K, fcc Ca, hcp Sc (ferromagnetic in r²SCAN+rVV10, unlike the real metal; the moments lower that metal by about 40 meV per Sc atom) and Cl₂ molecules.", "Our list of phases has no other structure of this formula, so none was compared.", "The gap of a halide in r²SCAN+rVV10 is typically 25 to 35% too narrow, by our tests."], "values": {"formation_energy_eV_per_atom": -2.578, "energy_above_hull_meV_per_atom": 4, "cohesive_energy_eV_per_atom": 4.27, "band_gap_eV": 4.66, "gap_is_direct": false, "least_direct_gap_eV": 4.67, "density_g_per_cm3": 2.15, "volume_Å3_per_atom": 28.94, "magnetic_order": "none", "dimensions_of_bonding": 3, "is_polar": false, "nearest_neighbours_Å": {"Sc–Cl": 2.5, "Ca–Cl": 2.72, "K–Cl": 3.09}, "neighbours": {"K": "6 Cl at 3.09 Å [KCl₆ octahedron]", "Ca": "6 Cl at 2.72 Å [CaCl₆ octahedron, angles 78 to 95°]", "Sc": "6 Cl at 2.50 Å [ScCl₆ octahedron, angles 86 to 95°]", "Cl": "1 Sc at 2.50 Å, 1 Ca at 2.72 Å and 1 K at 3.09 Å"}, "shortest_distances_of_other_pairs_Å": {"Ca–Sc": 3.95}, "lowest_mixture_of_other_formulas": [{"formula": "KCa2Cl5", "space_group": "P2_1/c", "share_of_atoms": 0.444, "formation_energy_eV_per_atom": -2.702, "structure_is_by_analogy": true}, {"formula": "ScCl3", "space_group": "R-3", "share_of_atoms": 0.37, "formation_energy_eV_per_atom": -2.51, "structure_is_from": "the Materials Project"}, {"formula": "K3ScCl6", "space_group": "P2_1/c", "share_of_atoms": 0.185, "formation_energy_eV_per_atom": -2.438, "structure_is_from": "the Materials Project"}], "energy_above_that_mixture_meV_per_atom": 4}, "structure": {"cell": {"a": 6.836, "c": 12.871}, "sites": [["K", "2b", 0, 0, 0], ["Ca", "2c", "1/3", "2/3", 0.25], ["Sc", "2d", "2/3", "1/3", 0.25], ["Cl", "12i", 0.0249, 0.3816, 0.6374]], "relaxed_in": "r²SCAN+rVV10", "before_relaxation": {"source": "a calculated one from the Alexandria database", "space_group": "P-31c", "cell": {"a": 6.923, "c": 13.511}, "sites": [["K", "2b", 0, 0, 0], ["Ca", "2c", "1/3", "2/3", 0.25], ["Sc", "2d", "2/3", "1/3", 0.25], ["Cl", "12i", 0.0258, 0.3833, 0.6422]]}}, "notes_on_the_results": {"notes": ["Through its 6 Cl, Ca shares edges with 3 Sc. Through its 6 Cl, Sc shares edges with 3 Ca. That count leaves out K.", "The relaxed crystal is itself among the listed phases, one from Alexandria.", "No moments survive from a start with parallel spins.", "The band gap is indirect, from a point near k = (0.28, 0.06, 0) to a point near k = (0.33, 0.28, 0.5). The least direct gap lies at M. Here k is in the reciprocal axes of the conventional cell."], "on_the_method": {"known_error": "On compounds with a large volume per atom in our tests, it missed measured formation enthalpies by 0.06 eV per atom and volumes by 1.7% on average. Its competing phases and elements may have used any of our builds. Put on one zero, their energies agreed within 0.13 meV per atom in nine of ten, but about one magnetic run in fifty ended in another state."}}, "run_times": {"relaxation_and_ground_state": ["The learned potential PET-MAD, first guess at the structure, which DFT may not use (18 atoms): 10 s on 4 vCPUs (AMD EPYC).", "r²SCAN+rVV10 single point, 2 runs (18 atoms): 26 s (32 k-points, spin-polarised) and 27 s (75 k-points) on 4 vCPUs (Intel Xeon).", "r²SCAN+rVV10 relaxation (18 atoms, 32 k-points, 6 steps): 10 s on 16 vCPUs (Intel Xeon).", "r²SCAN+rVV10 single point with band energies, 2 runs (18 atoms, 32 k-points): 10 s (bands at 26 k-points) and 10 s (bands at 25 k-points) on 16 vCPUs (Intel Xeon).", "Together these used 12 vCPU-minutes."]}}